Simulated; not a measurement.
{"formula": "CaRhSbO6", "space_group": "P-31c", "property": "Bader charges", "method": {"name": "r²SCAN, with Bader's analysis of the density", "program": "our DFT code", "known_error": "In our tests on over 100 crystals, our DFT code's and VASP's mean charges of an element differed by 0.01 e in the median, and by about 0.3 e at most, in perchlorates, where our DFT code's match a calculation with all the electrons."}, "notes": ["A Bader charge is not an oxidation state: in a salt it's usually smaller, and in an alloy it also counts how the atoms share the space.", "Our own script averages the atoms' charges, and gives any maximum of the density on a bond between two like atoms of a non-metal or metalloid to those atoms.", "Electrons between the atoms, as in an electride, count as an atom's unless the density has a maximum there.", "The values leave out spin–orbit coupling.", "The remaining notes are on the crystal's structure and ground state.", "Without a U, r²SCAN can turn an insulating oxide or halide with moments into a metal.", "The magnetic orders were compared without spin–orbit coupling, which is strong on Rh, and can change which is lowest.", "r²SCAN can give a metal moments that are too large, or that the real one lacks, and can choose the wrong order."], "caution": "The crystal's structure or ground state is in some doubt; see the notes after the results.", "values": {"mean_charges_e": {"Ca": 1.67, "Rh": 1.83, "Sb": 3.01, "O": -1.09}, "mean_basin_volumes_Å3": {"Ca": 12.3, "Rh": 10.3, "Sb": 9.2, "O": 14.3}}, "structure": {"cell": {"a": 5.205, "c": 10.005}, "sites": [["Ca", "2b", 0, 0, 0], ["Rh", "2c", "1/3", "2/3", 0.25], ["Sb", "2d", "2/3", "1/3", 0.25], ["O", "12i", 0.0052, 0.3676, 0.1429]], "relaxed_in": "r²SCAN", "starting_structure": "a calculated one from the Alexandria database"}, "ground_state": {"method": "r²SCAN", "program": "our DFT code", "energy_above_hull_meV_per_atom": 102, "magnetic_order": "ferromagnetic", "kind_of_order_is_decided_in_this_method": false}, "notes_on_the_results": {"notes": ["The remaining notes are on the crystal's structure and ground state.", "The magnetic order is undecided, since the lowest states are too close to rank with confidence.", "A distortion to a lower symmetry strains the crystal by up to 0.5% and shifts atoms by up to 0.02 Å, which is averaged out in the structure that is given."]}, "run_times": {"this_property": ["Our DFT code, r²SCAN single point with Bader charges (18 atoms, 432 k-points, spin-polarised): 75 s on 16 vCPUs (AMD EPYC)."]}}